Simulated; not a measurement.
{"formula": "YCu2Sn2", "space_group": "P4/nmm", "property": "phonon-limited electrical resistivity", "method": {"name": "An attempt at harmonic phonons and their coupling to the electrons by linear response in PBEsol, with spin–orbit coupling", "program": "dft", "known_error": "In our tests on 16 heavy metals it gave 0.6 to 1.3 times the measured resistivities, and typically 0.85 times."}, "notes": ["The second relaxation has no spin–orbit coupling.", "It's in PBEsol since we don't run r²SCAN's linear response with spin–orbit coupling.", "The remaining notes are on the crystal's structure and ground state.", "r²SCAN puts grey tin, the reference for Sn, about 0.1 eV per atom too far below white tin, the metal (against the real difference in Mehl et al., arXiv:2010.07168). So a metal's formation energy can be about 0.1 eV too high for each Sn atom, as our fit to measured intermetallics also finds, with a wide scatter. That changes its energy above the hull only where elemental Sn is a competing phase."], "caution": "The crystal's structure or ground state is in some doubt; see the notes after the results.", "structure": {"origin_choice": 2, "cell": {"a": 4.342, "c": 10.741}, "sites": [["Y", "2c", 0.25, 0.25, 0.235], ["Cu", "2a", 0.75, 0.25, 0], ["Cu", "2c", 0.25, 0.25, 0.6394], ["Sn", "2b", 0.75, 0.25, 0.5], ["Sn", "2c", 0.25, 0.25, 0.8703]], "relaxed_in": "r²SCAN", "starting_structure": "a calculated one from the Materials Project"}, "values": {"resistivity_300K_microohm_cm": null}, "ground_state": {"method": "r²SCAN", "program": "dft", "energy_above_hull_meV_per_atom": 48, "magnetic_order": "none"}, "notes_on_the_results": {"notes": ["No value is given. In PBEsol it has an imaginary harmonic phonon, of 3.8i meV at Γ. The crystal may distort, or be held by its atoms' own motion, or the functional may be wrong. A mode this small can also come from too few k-points. Over the two modes of that frequency, Cu has 52% of the atoms' mean square displacement and Sn 38%. That displacement is 100% in the plane of a and b. Of the mean square motion between Cu and its nearest neighbours (Sn), nearly all is across the bonds. For the linear response, the crystal was first relaxed again in PBEsol, where its volume is 2.3% smaller.", "The remaining notes are on the crystal's structure and ground state.", "Learned potentials relaxed some other structures of this formula and put them higher, and DFT didn't calculate them, so one may still be lower."]}, "run_times": {"this_property": ["PBEsol single point, 2 runs (10 atoms): 7 s (64 k-points) and 15 s (432 k-points) on 4 vCPUs (AMD EPYC).", "PBEsol relaxation (10 atoms, 196 k-points, 5 steps): 17 s on 4 vCPUs (AMD EPYC).", "PBEsol+SOC DFPT electron–phonon coupling with its ground state, Boltzmann resistivity and Eliashberg equations, stopped early after an imaginary phonon (10 atoms, 216 k-points, 8-point q-mesh): 10 min on 60 vCPUs (Intel Xeon).", "Together these used 10 vCPU-hours."]}}